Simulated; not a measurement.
{"formula": "FeRuSi2", "space_group": "P4/mmm", "property": "magnetic moments under pressure", "method": {"name": "r²SCAN, from cells of slightly less and more volume with the shape and atoms relaxed, at 0 K", "program": "dft", "known_error": "In our tests of r²SCAN on three strongly magnetic metals, the net moment's fall with pressure was within 12% of the measured one in two of them, but three times too small in YFe₂, and in 29 crystals whose d ln m/d ln V was 1 or more, another meta-GGA found no magnetic order in half, and typically differed by a factor of two in the rest."}, "notes": ["The remaining notes are on the crystal's structure and ground state.", "r²SCAN puts the magnetic metals Cr, Fe and Co too low in energy beside many of their compounds, so one that has been made can seem unstable, most of all where that element is among its competing phases.", "r²SCAN can give a metal moments that are too large, or that the real one lacks, and can choose the wrong order."], "caution": "The crystal's structure or ground state is in some doubt; see the notes after the results.", "values": {"log_moment_slope_with_log_volume": 6.08, "hydrostatic_bulk_modulus_GPa": 263}, "structure": {"cell": {"a": 2.839, "c": 5.633}, "sites": [["Fe", "1a", 0, 0, 0], ["Ru", "1b", 0, 0, 0.5], ["Si", "2h", 0.5, 0.5, 0.2353]], "relaxed_in": "r²SCAN", "starting_structure": "a calculated one from the Alexandria database"}, "ground_state": {"method": "r²SCAN", "program": "dft", "energy_above_hull_meV_per_atom": 60, "magnetic_order": "antiferromagnetic"}, "notes_on_the_results": {"notes": ["With 2% less and more volume (steps of 0.02 in ln V), and the shape and atoms relaxed, in the same magnetic order, the pressure changes by +5.54 and −4.99 GPa, which is a bulk modulus of 263 GPa. Each 1% of volume changes a by 0.34% and c by 0.32%.", "The integral of the spin density's size, which is 0.18 μB per atom, changes by −11.45% when squeezed and by +12.86% when stretched, so d ln m/d ln V is 6.08.", "The remaining notes are on the crystal's structure and ground state.", "In its magnetic order, a distortion strains the crystal by up to 0.5%, which is averaged out in the structure that is given."]}, "run_times": {"this_property": ["r²SCAN relaxation in a fixed cell, 6 runs (8 atoms, 980 k-points, spin-polarised): from 8 s (2 steps) to 20 s (3 steps) on 16 vCPUs, summing to 86 s."]}}